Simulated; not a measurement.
{"formula": "KBaYSi2O7", "space_group": "P2_1/c", "property": "point defect", "of": {"defect": "Al on Si's site", "site": ["Si", "4e", 0.3265, 0.7287, 0.3786]}, "method": {"name": "r²SCAN supercell at one k-point, searched from several starting structures in PBEsol, corrected for its size, and set against HSE06's band edges", "program": "VASP 6.6.1, with our DFT code for the band edges and the permittivity, and pydefect 0.10.1 for the correction", "known_error": "Twenty-four acceptors' levels were 0.26 eV from measured ones on average, and mostly too deep; formation energies were 0.5 eV off for Schottky and Frenkel pairs, nearly all in halides, and a like calculation of neutral oxygen vacancies was 0.8 eV off."}, "notes": ["Charges from +1 to −1 were calculated, in a supercell of 96 atoms whose images lie 11.3 Å apart. There, at one mean-value k-point, away from Γ, VASP relaxed eleven defect structures with PBEsol, and then, with r²SCAN, the best at each charge that the defect held. A relaxation stops, often at its first step in the second functional, once it is predicted to gain under 4 meV more in the first or 8 meV in the second, and that gain is counted. One that runs out of steps may have up to 50 meV left. The size correction (after Kumagai and Oba) uses a static permittivity of 9.0 to 11.9 by axis. Of two sites it is on the one that is lowest at a charge of −1, by 0.03 eV in PBEsol. Its other charges were started only there, and on another site its levels may differ.", "The remaining notes are on the crystal's structure and ground state.", "The gap in r²SCAN is typically 20 to 30% too narrow, by our tests."], "caution": "Some of these results are doubtful; see the notes after them.", "structure": {"cell": {"a": 9.78, "b": 5.729, "c": 14.237, "beta": 117.01}, "sites": [["K", "4e", 0.0041, 0.2347, 0.1351], ["Ba", "4e", 0.4648, 0.2309, 0.328], ["Y", "4e", 0.2612, 0.2406, 0.5218], ["Si", "4e", 0.171, 0.7447, 0.1464], ["Si", "4e", 0.3265, 0.7287, 0.3786], ["O", "4e", 0.0088, 0.2404, 0.4361], ["O", "4e", 0.1777, 0.7029, 0.7638], ["O", "4e", 0.2577, 0.0013, 0.6513], ["O", "4e", 0.2639, 0.5395, 0.6271], ["O", "4e", 0.2998, 0.0347, 0.9083], ["O", "4e", 0.3239, 0.5807, 0.9612], ["O", "4e", 0.4798, 0.7431, 0.3613]], "relaxed_in": "r²SCAN", "starting_structure": "a measured one from the Crystallography Open Database"}, "values": {"host_band_gap_eV": 6.49, "stable_charges": [1, 0, -1], "transition_levels": [{"charges": "+1/0", "above_valence_band_eV": 0.25, "below_conduction_band_eV": 6.24}, {"charges": "0/-1", "above_valence_band_eV": 1.15, "below_conduction_band_eV": 5.34}], "formation_energy_with_fermi_level_at_valence_band_top_eV": {"+1": 1.79, "0": 2.04, "-1": 3.19}, "formation_energy_with_fermi_level_in_mid_gap_eV": -0.06, "growth_for_these_energies": {"favours_the_defect": "most", "chemical_potentials_from_elements_at_0_K_eV": {"Al": -6.84, "Si": -7.84}, "in_equilibrium_with": ["O₂ gas at 1000 K and 1 bar", "solid Ba₂SiO₄ from the Materials Project", "solid K₃YSi₂O₇ (structure by analogy)", "solid Y₃Al₅O₁₂ from the Materials Project", "solid YAlO₃ from the Materials Project"]}, "unpaired_electrons": {"+1": 0, "0": 1, "-1": 0}, "capture_of_a_carrier": {"charge_before": 0, "captures": "electron", "zero_phonon_line_eV": 5.34, "relaxation_energy_eV": 0.88, "mean_phonon_energy_meV": 56, "huang_rhys_factor": 15.7, "classical_barrier_to_nonradiative_capture_eV": 5.64, "emission_peak_if_radiative_eV": 4.46, "emission_width_at_300_K_eV": 0.59}}, "ground_state": {"method": "r²SCAN", "program": "our DFT code", "energy_above_hull_meV_per_atom": 0, "magnetic_order": "none"}, "notes_on_the_results": {"notes": ["Aligned by the mean electrostatic potential, HSE06's valence-band top lies 0.79 eV below r²SCAN's, and its conduction-band bottom 0.22 eV above r²SCAN's, whose gap is 5.47 eV with the supercell's settings. Unless it is said below, a deep level stays put while those edges move, so its depth changes by that edge's shift.", "At a charge of −1, it has 4 O at 1.73 to 1.78 Å, where Si had 4 O at 1.61 to 1.67 Å. At a charge of 0, with one unpaired electron and 65% of the atoms' spin on two O, it has 4 O at 1.72 to 1.76 Å, where Si had 4 O at 1.61 to 1.67 Å. At a charge of +1, it has 4 O at 1.67 to 1.79 Å, where Si had 4 O at 1.61 to 1.67 Å, and lies 0.3 Å off the site, and 2 O atoms have moved 0.6 to 0.8 Å off their sites, and two O have formed a bond of 1.55 Å.", "At a charge of 0 the defect can capture an electron from the conduction-band bottom, which frees 5.34 eV. The atoms then move, by 2.8 amu^½ Å in mass-weighted distance, and give 0.88 eV to phonons, so the emission peaks at 4.46 eV. Of that relaxation, 0.40 eV is the correction for the cell's size, mostly for the ions' polarisation beyond it. The motion and its forces are only those within the cell. By the forces that set off that motion, the phonons' mean energy is 56 meV, and so the Huang–Rhys factor is 16. That makes the band 0.52 eV wide at half its height in the cold, and 0.59 eV at 300 K. The two states' parabolas cross 5.6 eV up, which is the classical barrier to capture without light. Any error in HSE06's gap passes into these energies. Stiff modes rule the phonons' mean energy, so the Huang–Rhys factor is a lower bound. In our tests in GaN, this method's emission peaks were 0.15 to 0.9 eV too low.", "O₂ is taken as no richer than at 1000 K and 1 bar, and all else is at 0 K. With the Fermi level less than 3.30 eV below the conduction-band bottom its energy is below zero, so it would form until it had pushed the Fermi level back.", "The level (+1/0) lies inside r²SCAN's own valence band, and would leave the gap if it moved with that edge to HSE06's. By this method, the last hole at a charge of +1 is bound hardly more deeply, if at all, than one that traps itself in the perfect crystal, which gains 0.70 eV with its self-interaction avoided. So it may belong or pass to the host, and that charge may not be stable. This Al has no valence electron left to give once the defect's charge is −1, so at +1 the further holes are on the host's atoms. Only the nearest neighbours are listed, so longer bonds may be left out. HSE06 often makes so wide a gap too narrow, by a few tenths of an eV or, in the widest, by over 2 eV, so levels may lie further from one edge or both than is given, and one just inside the true gap may be missed. The edges' error also passes into the formation energies of charged states, and of those with a shallow or localised carrier."]}, "run_times": {"this_property": ["Our DFT code, r²SCAN single point (48 atoms, 18 k-points): 10 s on 16 vCPUs (AMD EPYC).", "Our DFT code, HSE06 single point (48 atoms, 8 k-points): 2.5 min on 32 vCPUs (AMD EPYC).", "Our DFT code, r²SCAN single point with band energies (48 atoms, 30 k-points, bands at 4 k-points): 16 s on 16 vCPUs (AMD EPYC).", "Our DFT code, r²SCAN DFPT Γ-point phonons, permittivity and Born charges with their ground state (48 atoms, 18 k-points, further k-points of its own for the field's response): 2.6 min on 16 vCPUs (AMD EPYC).", "pydefect, finite-size charge corrections, 13 runs: 2 to 4 s each on 4 vCPUs (Intel Xeon), summing to 35 s.", "Its runs, timed or not, include those on the perfect crystal, and any on an element, but not those behind its hull of competing phases."]}}